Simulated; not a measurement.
{"formula": "IrBi2", "space_group": "P2_1/c", "property": "Seebeck coefficient against doping and temperature", "of": {"carriers": "electrons"}, "method": {"name": "Boltzmann equation at a constant relaxation time, on HSE06's bands with spin–orbit coupling, as our own script fitted them to its levels and r²SCAN's", "program": "The DFT code and BoltzTraP2 26.3.1", "known_error": "In our tests on five undoped semimetals at 300 K, it had the wrong sign in two, and missed the measured coefficients by 8 to 79 μV/K, while it gave another, Fe₂VAl, a false gap of about 1 eV. In later tests with the DFT code on ScAs and WSi₂, whose bands overlap by over 1 eV, it had the right signs, and missed their small coefficients by up to 7 μV/K. In our tests on 16 doped crystals with gaps under 1 eV in r²SCAN, it missed 66 measured coefficients by 20 μV/K in the median, and nine in ten by under 70."}, "notes": ["BoltzTraP2 interpolated the bands from 581 k-points that symmetry leaves distinct, and misses further points near the edges by about 3 meV.", "In an intermetallic compound of a transition metal, HSE06 can make the gap far too wide.", "Each mass is that of one parabolic band with as many electrons and the same conductivity or Seebeck coefficient. Those are of the electrons alone, and count the undoped crystal's own among them.", "The values without an axis are for grains of all orientations side by side. In so low a symmetry the axes are the conductivity's principal ones, which are found anew at each doping and temperature.", "While one sign of carrier conducts, the coefficient depends on how the relaxation time changes with energy, and not on its length. The second set of values has scattering in proportion to the density of states, which in doped crystals missed measurements by more, nearly always falling short, and sometimes had the wrong sign.", "Doping only moves the Fermi level in the static crystal's bands, which is crude at 10²¹ per cm³. Phonon drag and polarons are left out, and whether the crystal can be so doped or so heated isn't calculated."], "caution": "Some of these results are doubtful; see the notes after them.", "values": {"net_doping_per_cm3": [1e+18, 1e+19, 1e+20, 1e+21], "seebeck_coefficient_microvolt_per_K": {"300 K": [-68, -128, -78, -46], "600 K": [3, -76, -153, -86], "900 K": [-4, -29, -165, -118]}, "seebeck_coefficient_with_scattering_by_density_of_states_microvolt_per_K": {"300 K": [-154, -79, 24, 2], "600 K": [-98, -92, -12, -1], "900 K": [-68, -67, -42, -2]}, "seebeck_coefficient_by_axis_microvolt_per_K": {"best conducting": {"300 K": [-132, -132, -75, -39], "600 K": [57, -121, -148, -73], "900 K": [39, -74, -170, -102]}, "second": {"300 K": [-35, -124, -81, -42], "600 K": [-61, -48, -152, -78], "900 K": [-52, 9, -157, -106]}, "third": {"300 K": [19, -125, -79, -73], "600 K": [29, -19, -171, -133], "900 K": [8, -12, -170, -169]}}, "conductivity_over_relaxation_time_1e18_per_ohm_m_s": {"300 K": [0.39, 1.3, 8.9, 56], "600 K": [2.0, 2.2, 8.1, 53], "900 K": [5.3, 5.4, 8.4, 48]}, "conductivity_over_relaxation_time_by_axis_1e18_per_ohm_m_s": {"best conducting": {"300 K": [0.5, 1.8, 13, 76], "600 K": [2.5, 2.9, 12, 69], "900 K": [6.5, 6.7, 11, 61]}, "second": {"300 K": [0.48, 1.5, 10, 65], "600 K": [2.5, 2.6, 9.4, 60], "900 K": [6.5, 6.5, 9.6, 53]}, "third": {"300 K": [0.18, 0.44, 3.4, 28], "600 K": [0.99, 1.0, 3.3, 30], "900 K": [3.0, 3.0, 4.1, 31]}}, "undoped_seebeck_coefficient_microvolt_per_K": {"300 K": -3, "600 K": 13, "900 K": -1}, "undoped_seebeck_coefficient_with_scattering_by_density_of_states_microvolt_per_K": {"300 K": -151, "600 K": -98, "900 K": -68}, "undoped_seebeck_coefficient_by_axis_microvolt_per_K": {"best conducting": {"300 K": 60, "600 K": 69, "900 K": 42}, "second": {"300 K": -87, "600 K": -52, "900 K": -50}, "third": {"300 K": 35, "600 K": 34, "900 K": 10}}, "undoped_conductivity_over_relaxation_time_1e18_per_ohm_m_s": {"300 K": 0.35, "600 K": 2.0, "900 K": 5.3}, "undoped_conductivity_over_relaxation_time_by_axis_1e18_per_ohm_m_s": {"best conducting": {"300 K": 0.46, "600 K": 2.5, "900 K": 6.5}, "second": {"300 K": 0.43, "600 K": 2.4, "900 K": 6.5}, "third": {"300 K": 0.18, "600 K": 0.99, "900 K": 3.0}}, "undoped_carriers_of_each_sign_per_cm3": {"300 K": 1.6e+18, "600 K": 1.1e+19, "900 K": 4e+19}, "fermi_level_above_the_conduction_band_bottom_eV": {"300 K": [0.0, 0.06, 0.22, 0.43], "600 K": [0.02, 0.04, 0.18, 0.41], "900 K": [0.04, 0.04, 0.13, 0.38]}, "conductivity_mass_in_electron_masses": {"300 K": [0.21, 0.23, 0.32, 0.5], "600 K": [0.27, 0.28, 0.35, 0.53], "900 K": [0.37, 0.37, 0.41, 0.58]}, "seebeck_mass_in_electron_masses": {"300 K": [0.23, 0.24, 0.58, 1.5], "600 K": [0.37, 0.39, 0.7, 1.5], "900 K": [0.71, 0.73, 0.89, 1.5]}, "highest_power_factor_over_relaxation_time_1e10_W_per_m_K2_s": {"300 K": 12, "600 K": 40, "900 K": 67}, "doping_at_that_power_factor_per_cm3": {"300 K": 1e+21, "600 K": 9e+20, "900 K": 9e+20}, "seebeck_coefficient_at_that_power_factor_microvolt_per_K": {"300 K": -46, "600 K": -92, "900 K": -121}, "with_a_coefficient_of_at_least_100_microvolt_per_K": {"highest_power_factor_over_relaxation_time_1e10_W_per_m_K2_s": {"300 K": 2.2, "600 K": 39}, "doping_at_that_power_factor_per_cm3": {"300 K": 2e+19, "600 K": 7e+20}, "seebeck_coefficient_at_that_power_factor_microvolt_per_K": {"300 K": -100, "600 K": -101}}, "gap_of_these_bands_eV": 0.07}, "structure": {"cell": {"a": 6.91, "b": 6.814, "c": 6.995, "beta": 115.94}, "sites": [["Ir", "4e", 0.228, 0.0014, 0.2105], ["Bi", "4e", 0.1541, 0.6396, 0.325], ["Bi", "4e", 0.3537, 0.1388, 0.622]], "relaxed_in": "r²SCAN+rVV10", "starting_structure": "a calculated one from the Materials Project"}, "ground_state": {"method": "r²SCAN+rVV10", "program": "dft", "energy_above_hull_meV_per_atom": 0, "magnetic_order": "none"}, "notes_on_the_results": {"notes": ["The bands are r²SCAN's, corrected by a fit to HSE06's own levels at 51 k-points. Near the edges the fit misses a point that is left out of it by about 9 meV, on average.", "The bands have a gap of 0.07 eV, against an overlap of 0.09 eV in r²SCAN with spin–orbit coupling. A narrow gap or an overlap can change much with the method, and these results with it.", "Within 0.3 eV of their bottom, the conduction bands have minima at the zone-boundary point k = (0.5, 0.5, −0.5) (one valley), at a point near k = (0.3, 0.5, 0.33) (2 valleys, 0.24 eV higher), at a point near k = (0.27, 0.5, 0.32) (2 valleys, 0.26 eV higher) and at the zone-boundary point k = (0.5, 0.5, −0.5) (one valley, 0.29 eV higher). Here k is in the reciprocal axes of the conventional cell. Valleys with a barrier of under 15 meV between them count as one.", "If the real crystal has a gap, even HSE06 may leave it too narrow or closed, since the structure was relaxed without one, which can move the bonds that set it.", "The undoped crystal's own electrons and holes change the coefficient by 10 μV/K or more up to 10¹⁸ per cm³ at 300 K, up to 10¹⁹ at 600 K and up to 10²⁰ at 900 K, and the second set's often at heavier doping and lower temperature too. Those values, of which some even have their sign reversed, hang on the gap, and on giving electrons and holes the same relaxation time.", "The undoped values hang on the gap, and the coefficient above all on the assumption that electrons and holes have the same relaxation time. At 600 K the two sets disagree even in its sign, so the bands alone don't settle it.", "The highest power factor is sought among the dopings of 10¹⁷ to 10²¹ per cm³ that give the coefficient the carriers' own sign, and leave the Fermi level within 0.5 eV of the gap. At 300 K it is still rising at one of those limits. At 300 and 600 K its coefficient is under 100 μV/K in size, so the carriers' own conduction of heat would leave a poor thermoelectric.", "The remaining notes are on the crystal's structure and ground state.", "The ground state's bands, in r²SCAN+rVV10, touch or overlap only slightly, and that functional can close a real gap.", "Spin–orbit coupling takes the ground state's density of states at the Fermi level from 0.07 to 0.05 per eV per atom."]}, "run_times": {"this_property": ["r²SCAN single point, 2 runs (12 atoms): 9 s (36 k-points) and 25 s (128 k-points) on 4 vCPUs (AMD EPYC).", "r²SCAN single point (12 atoms, 300 k-points): 17 s on 16 vCPUs (AMD EPYC).", "r²SCAN single point with band energies, 3 runs (12 atoms, 144 k-points): from 13 s (bands at 45 k-points) to 14 s (bands at 224 k-points) on 16 vCPUs (AMD EPYC), summing to 40 s.", "r²SCAN+SOC single point with band energies, 14 runs (12 atoms, 180 k-points): from 33 s (bands at 5 k-points) to 76 s (bands at 82 k-points) on 16 vCPUs (AMD EPYC), summing to 14 min.", "Gaussian-process model of a hybrid's correction to the bands, 4 runs: 2 to 3 s each on 4 vCPUs (AMD EPYC), summing to 11 s.", "HSE06+SOC single point with band energies, 7 runs (12 atoms, 20 k-points, bands at 6 k-points, light settings): 88 s to 1.7 min each on 32 vCPUs (AMD EPYC), summing to 11 min.", "BoltzTraP2, band interpolation and Boltzmann transport (12 atoms, 9 bands, 581 irreducible k-points): 20 s on 4 vCPUs (AMD EPYC).", "BoltzTraP2, band interpolation and search for valleys (12 atoms, 9 bands, 581 irreducible k-points): 16 s on 4 vCPUs (AMD EPYC).", "Together these used 9.8 vCPU-hours."]}}